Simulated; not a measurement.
{"formula": "Rb2PtAuO4", "space_group": "Amm2", "property": "orbital make-up of the electronic states", "method": {"name": "r²SCAN, with Löwdin's projections of the states", "program": "our DFT code", "known_error": "In our tests on 61 crystals, our DFT code and VASP agreed within 0.05 eV on a centre and 1 point on a share nine times in ten, but another choice of orbitals often changes a share by 10 to 60% of itself, and typically moves a centre by 0.1 eV, or by 0.3 for an early metal's d and 0.7 for a metal's p."}, "notes": ["Our DFT code projects the states on free atoms' orbitals, made orthogonal by Löwdin's method, and our own script averages over energy, so counts and shares are approximate.", "A shell's centre is the mean energy of the middle 80% of its filled states, over all its element's atoms, and its marks are the means around their 10% and 90% points. Its count includes its share of the bonds, so a formally empty shell has one too.", "What a shell has below the lowest energy that is counted, as in the 2s bands of N, O and F, is left out, so its count can be short.", "Energies are from the valence-band top, and states are counted down to −12 eV, or −17 for Rb 4p. A shell may have gaps between its marks, so its centre is a mean and needn't be a level. Weight in a distant band can pull a mark far out, and the centre too.", "The shares of the highest filled and the lowest empty state are means over any states that are degenerate with them. Those within 0.3 eV can differ, since a flatter band nearby can outweigh that state.", "The rest of the states lies in shells that aren't named, such as most elements' outer s, or in no orbital, as between the atoms. Most metals' empty p shells aren't projected on, so their neighbours' counts and shares take in part of that weight.", "These states are calculated without spin–orbit coupling, which would split Au 5d, Pt 5d and Rb 4p.", "The remaining notes are on the crystal's structure and ground state.", "The magnetic orders were compared without spin–orbit coupling, which is strong on Pt, and can change which is lowest.", "r²SCAN can choose the wrong magnetic order, or give one to a crystal that really has none."], "caution": "The crystal's structure or ground state is in some doubt; see the notes after the results.", "values": {"filled_shells": {"Rb 4p": {"electrons_per_atom": 6.0, "centre_eV": -10.4, "lower_mark_eV": -10.6, "upper_mark_eV": -10.2}, "Pt 5d": {"electrons_per_atom": 8.0, "centre_eV": -2.72, "lower_mark_eV": -6.2, "upper_mark_eV": -0.3}, "Au 5d": {"electrons_per_atom": 8.7, "centre_eV": -4.74, "lower_mark_eV": -7.0, "upper_mark_eV": -1.9}, "O 2p": {"electrons_per_atom": 5.0, "centre_eV": -3.48, "lower_mark_eV": -6.6, "upper_mark_eV": -0.9}}, "shares_within_0.3_eV_of_the_valence_band_top_percent": {"O 2p": 54, "Pt 5d": 38, "Au 5d": 5, "the rest": 3}, "shares_within_0.3_eV_of_the_conduction_band_bottom_percent": {"O 2p": 49, "Pt 5d": 45, "Au 5d": 4, "the rest": 3}, "shares_of_the_highest_filled_state_percent": {"O 2p": 57, "Pt 5d": 36, "Au 5d": 6, "the rest": 2}, "shares_of_the_lowest_empty_state_percent": {"O 2p": 46, "Pt 5d": 46, "Au 5d": 4, "the rest": 4}}, "structure": {"cell": {"a": 6.051, "b": 4.756, "c": 12.113}, "sites": [["Rb", "2a", 0, 0, 0], ["Rb", "2b", 0.5, 0, 0.3953], ["Pt", "2a", 0, 0, 0.7002], ["Au", "2b", 0.5, 0, 0.6951], ["O", "4c", 0.2447, 0, 0.5906], ["O", "4c", 0.2543, 0, 0.8046]], "relaxed_in": "r²SCAN", "starting_structure": "a calculated one from the Open Quantum Materials Database"}, "ground_state": {"method": "r²SCAN", "program": "our DFT code", "energy_above_hull_meV_per_atom": 59, "magnetic_order": "antiferromagnetic", "kind_of_order_is_decided_in_this_method": false}, "notes_on_the_results": {"notes": ["The highest energy at which Rb 4p holds most of the states is −10.13 eV, and the next band begins 2.75 eV above that.", "The remaining notes are on the crystal's structure and ground state.", "The magnetic order is undecided, since the lowest states are too close to rank with confidence.", "The pattern of the opposed spins is in doubt, since the order that was lowest in rougher runs seems to lack a change of structure by which the ground state gained. The gap depends on the order: in r²SCAN and on the same k-points, another state, with a net moment of 1.0 μB per formula unit, has a gap that is 0.11 eV narrower.", "In its magnetic order, a distortion shifts atoms by up to 0.07 Å, which is averaged out in the structure that is given.", "The ground state's band edges weren't searched for again with spin–orbit coupling, so its gap with that may be too wide.", "Without a U, the gap in r²SCAN of a compound with moments on an open d shell can be several times too narrow."]}, "run_times": {"this_property": ["Our DFT code, r²SCAN single point with density of states (32 atoms, 147 k-points, 507-point k-mesh for the density of states, spin-polarised): 11 min on 16 vCPUs (Intel Xeon)."]}}